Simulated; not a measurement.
{"formula": "NbMoFe4", "space_group": "F-43m", "property": "magnetocrystalline anisotropy and orbital moments", "method": {"name": "r²SCAN with spin–orbit coupling, by second variation with a local stand-in for r²SCAN's exchange–correlation kernel in the spins' response", "program": "dft", "known_error": "We haven't tested its orbital moments against measurements."}, "notes": ["Orbital moments are means over a site's atoms, within atomic spheres, in second variation, and positive where parallel to the atom's spin.", "The finest k-mesh has 512 points, with 56 empty bands and a smearing of 0.1 eV.", "The remaining notes are on the crystal's structure and ground state.", "r²SCAN puts the magnetic metals Cr, Fe and Co too low in energy beside many of their compounds, so one that has been made can seem unstable, most of all where that element is among its competing phases.", "r²SCAN can give a metal moments that are too large, or that the real one lacks, and can choose the wrong order."], "structure": {"cell": {"a": 6.839}, "sites": [["Nb", "4a", 0, 0, 0], ["Mo", "4c", 0.25, 0.25, 0.25], ["Fe", "16e", 0.6247, 0.6247, 0.6247]], "relaxed_in": "r²SCAN", "starting_structure": "a calculated one from the Alexandria database"}, "values": {"anisotropy_constant_MJ_per_m3": null, "spin_magnetisation_T": 1.43, "orbital_moments_μB": {"spins along a": {"Nb": -0.002, "Mo": -0.021, "Fe": 0.037}}}, "ground_state": {"method": "r²SCAN", "program": "dft", "energy_above_hull_meV_per_atom": 88, "magnetic_order": "ferromagnetic"}, "notes_on_the_results": {"notes": ["Spin–orbit coupling is added to the collinear state by second variation. In r²SCAN the spin moments within atomic spheres are Nb −0.25, Mo 0.40, Fe 2.56 μB.", "The crystal and its order are cubic, so to second order in the coupling no direction is favoured. The fourth-order constant that is left isn't calculated. In a metal it is usually some hundredths of a MJ/m³, but can be much more where an atom has a large orbital moment."]}, "run_times": {"this_property": ["r²SCAN single point with force-theorem magnetic anisotropy (6 atoms, 8×8×8 k-mesh, spin-polarised): 36 s on 4 vCPUs (AMD EPYC)."]}}